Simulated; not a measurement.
{"formula": "Ca2Au4ZnSn3", "space_group": "P-4m2", "property": "relaxed structure and formation energy", "method": {"name": "r²SCAN", "program": "our DFT code", "known_error": "On alloys and other crystals with few anions or none in our tests, it missed measured formation enthalpies by 0.05 eV per atom and volumes by 1.5% on average. Its competing phases and elements may have used any of our builds. Put on one zero, their energies agreed within 0.13 meV per atom in nine of ten, but about one magnetic run in fifty ended in another state."}, "notes": ["A learned potential took the relaxation's first steps, and DFT finished it. No distortion of lower symmetry was looked for, except any that an order of spins or orbitals brings, so the crystal may be unstable against one.", "The values with spin–orbit coupling rest on a further run, with no atom moved. All the others leave it out. In our tests on six compounds, our DFT code and VASP differed by 0.01 eV per atom on average in the coupling's effect on the formation energy.", "The hull is built from a list of measured and predicted phases of these elements, in the same method. Most of those were relaxed by a learned potential and then loosely by DFT, which in a few left the potential's cell as it was.", "In our tests the cohesive energies of 22 transition metals missed by 0.4 eV per atom on average, and a compound carries its elements' errors in proportion.", "The states at the Fermi level are averaged over about 0.1 eV.", "A label such as Au1 counts that element's sites, in the structure's order.", "The formation energy is relative to fcc Ca, fcc Au, hcp Zn and grey Sn.", "Our list of phases has no other structure of this formula, so none was compared.", "r²SCAN puts grey tin, the reference for Sn, about 0.1 eV per atom too far below white tin, the metal (against the real difference in Mehl et al., arXiv:2010.07168). So a metal's formation energy can be about 0.1 eV too high for each Sn atom, as our fit to measured intermetallics also finds, with a wide scatter. That changes its energy above the hull only where elemental Sn is a competing phase."], "structure": {"cell": {"a": 4.494, "c": 11.403}, "sites": [["Ca", "2g", 0, 0.5, 0.2481], ["Au", "1a", 0, 0, 0], ["Au", "1b", 0.5, 0.5, 0], ["Au", "2g", 0, 0.5, 0.6305], ["Zn", "1c", 0.5, 0.5, 0.5], ["Sn", "1d", 0, 0, 0.5], ["Sn", "2g", 0, 0.5, 0.8622]], "relaxed_in": "r²SCAN", "before_relaxation": {"source": "a calculated one from the Alexandria database", "space_group": "P-4m2", "cell": {"a": 4.538, "c": 11.507}, "sites": [["Ca", "2g", 0, 0.5, 0.2482], ["Au", "1a", 0, 0, 0], ["Au", "1b", 0.5, 0.5, 0], ["Au", "2g", 0, 0.5, 0.6306], ["Zn", "1c", 0.5, 0.5, 0.5], ["Sn", "1d", 0, 0, 0.5], ["Sn", "2g", 0, 0.5, 0.8621]]}}, "values": {"formation_energy_eV_per_atom": -0.507, "energy_above_hull_meV_per_atom": 47, "cohesive_energy_eV_per_atom": 3.42, "band_gap_eV": 0.0, "states_at_fermi_level_per_eV_per_atom": 0.39, "unenhanced_sommerfeld_coefficient_mJ_per_K2_per_mol_of_atoms": 0.93, "density_g_per_cm3": 9.3, "volume_Å3_per_atom": 23.03, "magnetic_order": "none", "formation_energy_with_spin_orbit_eV_per_atom": -0.521, "band_gap_with_spin_orbit_eV": 0.0, "states_at_fermi_level_with_spin_orbit_per_eV_per_atom": 0.39, "dimensions_of_bonding": 3, "is_polar": false, "nearest_neighbours_Å": {"Au–Sn": 2.64, "Au–Zn": 2.7, "Ca–Sn": 3.42}, "neighbours": {"Ca": "6 Sn (4 at 3.42 and 2 at 3.65 Å), 8 Au (4 at 3.47 and 4 at 3.61 Å) and 2 Zn at 3.65 Å", "Au1 and Au2": "4 Sn at 2.74 Å, 4 Au at 3.18 Å and 4 Ca at 3.61 Å", "Au3": "3 Sn (1 at 2.64 and 2 at 2.70 Å), 2 Zn at 2.70 Å and 4 Ca at 3.47 Å", "Zn": "4 Au at 2.70 Å, 4 Sn at 3.18 Å and 4 Ca at 3.65 Å [distorted cuboctahedron]", "Sn1": "4 Au at 2.70 Å, 4 Zn at 3.18 Å and 4 Ca at 3.65 Å [distorted cuboctahedron]", "Sn2": "5 Au (1 at 2.64 and 4 at 2.74 Å) and 4 Ca at 3.42 Å"}, "lowest_mixture_of_other_formulas": [{"formula": "CaAuSn", "space_group": "Pnma", "share_of_atoms": 0.6, "formation_energy_eV_per_atom": -0.802, "structure_is_from": "the Materials Project"}, {"formula": "AuSn", "space_group": "P6_3/mmc", "share_of_atoms": 0.2, "formation_energy_eV_per_atom": -0.13, "structure_is_from": "the Materials Project"}, {"formula": "AuZn", "space_group": "P2_13", "share_of_atoms": 0.2, "formation_energy_eV_per_atom": -0.232, "structure_is_by_analogy": true}], "energy_above_that_mixture_meV_per_atom": 47}, "notes_on_the_results": {"notes": ["The AuZn in the mixture lies 10 meV per atom below a measured form, which is in space group Pm-3m (COD 1510322).", "No lower state came from starting with parallel spins."]}, "run_times": {"relaxation_and_ground_state": ["The learned potential PET-MAD, first guess at the structure, which DFT may not use (10 atoms): 13 s on 4 vCPUs (AMD EPYC).", "Our DFT code, r²SCAN single point, 5 runs (10 atoms): from 7 s (128 k-points, light settings) to 16 s (128 k-points, spin-polarised, light settings) on 4 vCPUs (AMD EPYC), summing to 65 s.", "Our DFT code, r²SCAN relaxation, 2 runs (10 atoms, 5 steps): 14 s (196 k-points) and 16 s (384 k-points) on 16 vCPUs (AMD EPYC).", "Our DFT code, r²SCAN single point with band energies (10 atoms, 196 k-points, bands at 121 k-points): 19 s on 16 vCPUs (AMD EPYC).", "Our DFT code, r²SCAN single point with density of states (10 atoms, 147 k-points, 1,176-point k-mesh for the density of states): 20 s on 16 vCPUs (AMD EPYC).", "Our DFT code, r²SCAN+SOC single point with density of states (10 atoms, 147 k-points, 1,176-point k-mesh for the density of states): 59 s on 16 vCPUs (AMD EPYC).", "Together these used 39 vCPU-minutes."]}}